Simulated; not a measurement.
{"formula": "CaCuAl2", "space_group": "Cmcm", "property": "orbital make-up of the electronic states", "method": {"name": "r²SCAN, with Löwdin's projections of the states", "program": "our DFT code", "known_error": "In our tests on 61 crystals, our DFT code and VASP agreed within 0.05 eV on a centre and 1 point on a share nine times in ten, but another choice of orbitals often changes a share by 10 to 60% of itself, and typically moves a centre by 0.1 eV, or by 0.3 for an early metal's d and 0.7 for a metal's p."}, "notes": ["Our DFT code projects the states on free atoms' orbitals, made orthogonal by Löwdin's method, and our own script averages over energy, so counts and shares are approximate.", "A shell's centre is the mean energy of the middle 80% of its filled states, over all its element's atoms, and its marks are the means around their 10% and 90% points. Its count includes its share of the bonds, so a formally empty shell has one too.", "Energies are from the Fermi level, and states are counted down to −12 eV, or −17 for Al 3p. A shell may have gaps between its marks, so its centre is a mean and needn't be a level. Weight in a distant band can pull a mark far out, and the centre too.", "Densities of states are of both spins, and are converged to about 5%, except beside narrow peaks and in dips. Those at the Fermi level are averaged over about 0.1 eV, so beside a steep edge they take in its tail.", "The rest of the states lies in shells that aren't named, such as most elements' outer s, or in no orbital, as between the atoms. Most metals' empty p shells aren't projected on, so their neighbours' counts and shares take in part of that weight.", "The empty d shell of Ca is projected on for the shares, and not for the counts.", "The d shell of Ca is wide enough to take in part of the neighbours' states, so its weight at the Fermi level can be too high."], "values": {"filled_shells": {"Cu 3d": {"electrons_per_atom": 9.7, "centre_eV": -3.87, "lower_mark_eV": -4.5, "upper_mark_eV": -3.1}, "Al 3p": {"electrons_per_atom": 2.7, "centre_eV": -2.77, "lower_mark_eV": -6.5, "upper_mark_eV": -0.5}}, "states_at_the_fermi_level_per_eV_per_atom": 0.36, "mean_states_per_eV_per_atom_in_ranges_from_the_fermi_level": {"−1.5 to 0 eV": 0.41, "−0.3 to 0 eV": 0.35, "0 to 0.3 eV": 0.31, "0 to 1.5 eV": 0.33}, "shares_at_the_fermi_level_percent": {"Al 3p": 48, "Ca 3d": 29, "Cu 3d": 4, "the rest": 19}, "states_at_the_fermi_level_per_eV_per_atom_of_its_element": {"Ca 3d": 0.41, "Cu 3d": 0.059, "Al 3p": 0.34}}, "structure": {"cell": {"a": 4.086, "b": 10.623, "c": 7.079}, "sites": [["Ca", "4c", 0, 0.0541, 0.25], ["Cu", "4c", 0, 0.7771, 0.25], ["Al", "8f", 0, 0.3345, 0.059]], "relaxed_in": "r²SCAN", "starting_structure": "a calculated one from the Alexandria database"}, "ground_state": {"method": "r²SCAN", "program": "our DFT code", "energy_above_hull_meV_per_atom": 0, "magnetic_order": "none"}, "notes_on_the_results": {"notes": ["Within 1.5 eV of the Fermi level the density of states, per eV and atom and averaged over about 0.1 eV, is highest (0.53) at the lower end of that range. Within 1.5 eV of the Fermi level it is lowest (0.22) at +0.55 eV."]}, "run_times": {"this_property": ["Our DFT code, r²SCAN single point with density of states, 2 runs (8 atoms, 405 k-points, 2,890-point k-mesh for the density of states): 18 to 26 s each on 16 vCPUs (AMD EPYC).", "Of these, the runs added for the analysis of the shells (methods run: r²SCAN) used 6.9 vCPU-minutes.", "Of these, the runs added for the analysis of the Fermi level (methods run: r²SCAN) used 4.8 vCPU-minutes.", "A calculation may also rest on runs that weren't added for it."]}}